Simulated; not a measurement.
{"material": "amorphous Y₄₄Zr₂₅Al₂₂Hf₉ oxide", "family": "amorphous high-κ oxides", "design": {"base": "Y", "second": "Zr", "second_percent": 25, "third": "Al", "third_percent": 22, "fourth": "Hf", "fourth_percent": 9, "nitrogen": 0}, "nominal_atomic_percent": {"Al": 8.24, "Hf": 3.37, "O": 62.55, "Y": 16.48, "Zr": 9.36}, "method": "One cell of this glass, which learned potentials quenched from the melt and DFT then relaxed. One cell's values scatter about the glass's. Springs kept the hot anions from pairing. So fast a quench leaves more disorder than a real glass has, and the composition may really crystallise or unmix. VASP then calculated the cells in r²SCAN+rVV10 at one k-point, without spin. A cell counts as relaxed if no force is over 0.15 eV/Å. A learned potential proposes how the ions follow a strain or a field, and directions in which it slides are pinned. That can leave one cell's modulus a fifth too high. The moduli are Voigt's averages, an upper bound. Neighbours are counted within 1.32 times the cation's usual distance to its three nearest anions, and their means are over the cations. The mean bond length averages each kind of bond's median. The formation energy is from the elements' crystals and molecules, whose runs had their own cutoff and k-meshes, with no correction. The electrons' responses are plain r²SCAN's. The spectrum is of independent electrons on a finer mesh, with the empty bands raised by HSE06's shift. Tauc's line is fitted where α is 30,000 to 200,000 per cm, and no gap is given where it ends well below the cells' lowest transitions. The index is at 633 nm, from ε∞ in a finite field, with that spectrum's dispersion.", "check_against_measurements": {"summary": "Against measurements on dense films and bulk glasses of oxides and oxynitrides, this method's mean error, and its root-mean-square error in a change, were: density 1% low and 5% (45 cases); Young's modulus 18% low and 21% (29 cases); index 1% high and 3% (34 cases); dielectric constant κ 3% low and 37% (76 cases); Tauc gap 13% low and 23% (31 cases, and 1 with no value). Over amorphous materials of all sorts, they were 1% high and 2% for 50 bond lengths, and 1% high and 13% for 53 coordination numbers. No formation energy or thermal conductivity was compared.", "properties": {"density": {"bar": "met", "least_change_taken_as_resolved": "12%"}, "Young's modulus": {"bar": "missed, with an error in a change of 21% (23% among films), against a bar of 11% and 64% for predicting no change", "least_change_taken_as_resolved": "26%"}, "refractive index": {"bar": "missed, with an error in a change of 4.1% among films, against a bar of 3.5% and 19% for predicting no change", "least_change_taken_as_resolved": "7%"}, "dielectric constant κ": {"bar": "missed, with an error in a change of 37% (45% among films), against a bar of 15% and 90% for predicting no change", "least_change_taken_as_resolved": "57%"}, "Tauc gap": {"bar": "missed, with an error in a change of 23%, against a bar of 9% and 39% for predicting no change", "least_change_taken_as_resolved": "26%"}, "mean bond length": {"bar": "missed, with an error in a change of 2.7% among films, against a bar of 2% and 22% for predicting no change", "least_change_taken_as_resolved": "4%"}, "mean coordination number": {"bar": "missed, with an error in a change of 13% (15% among films), against a bar of 10% and 69% for predicting no change", "least_change_taken_as_resolved": "17%"}}}, "atoms_in_the_cell": {"Al": 9, "Hf": 3, "O": 63, "Y": 17, "Zr": 9}, "density_g_per_cm3": 5.374, "youngs_modulus_gpa": 146.063, "mean_coordination": 6.158, "mean_bond_length_angstrom": 2.161, "formation_energy_ev_per_atom": -3.674, "bulk_modulus_gpa": 134.152, "shear_modulus_gpa": 55.389, "failures": [], "structure_from_the_learned_potential": {"cubic_cell_side_angstrom": 10.849, "positions_angstrom": {"Al": [[0.44, 9.688, 6.092], [4.158, 3.633, 0.776], [8.684, 8.681, 9.777], [4.571, 4.647, 8.481], [2.916, 9.113, 3.832], [8.194, 8.219, 1.734], [1.8, 4.506, 9.287], [3.046, 0.18, 6.526], [8.731, 8.271, 6.183]], "Hf": [[4.049, 4.6, 3.423], [5.77, 9.749, 6.316], [0.743, 7.714, 8.895]], "O": [[6.83, 2.034, 8.569], [1.118, 5.938, 10.043], [2.255, 4.659, 4.579], [1.021, 9.571, 2.952], [1.578, 4.396, 7.546], [9.935, 0.962, 2.958], [7.029, 5.033, 3.867], [4.79, 7.601, 10.544], [6.442, 10.801, 2.726], [10.297, 6.483, 7.778], [6.131, 5.171, 9.126], [3.158, 2.151, 0.313], [2.09, 8.602, 10.274], [8.151, 2.036, 0.577], [4.523, 6.239, 4.368], [5.8, 10.259, 8.367], [0.62, 0.689, 0.47], [3.456, 4.677, 9.889], [10.354, 0.162, 5.397], [4.522, 3.27, 4.922], [10.435, 6.086, 4.231], [4.669, 8.929, 4.54], [4.065, 5.407, 6.986], [2.82, 0.437, 8.335], [4.992, 3.055, 2.36], [2.17, 7.638, 4.748], [7.739, 9.328, 0.423], [4.737, 5.401, 1.406], [9.112, 9.293, 2.759], [9.297, 6.913, 1.956], [9.433, 3.862, 3.267], [4.268, 10.442, 10.824], [8.92, 4.496, 9.276], [3.781, 9.305, 6.912], [4.378, 2.998, 7.76], [7.808, 7.072, 10.019], [8.214, 6.632, 5.803], [7.57, 4.783, 0.737], [2.615, 4.335, 1.795], [5.497, 3.053, 10.602], [6.602, 7.516, 2.035], [9.85, 1.535, 7.959], [2.242, 7.247, 7.577], [8.398, 8.672, 7.897], [3.097, 0.109, 3.07], [4.673, 0.661, 5.858], [10.59, 4.114, 5.69], [1.059, 6.545, 2.176], [5.768, 7.638, 6.657], [2.108, 1.716, 5.898], [7.979, 4.063, 6.698], [7.26, 0.446, 6.261], [0.915, 2.999, 9.641], [1.25, 2.494, 2.987], [0.027, 4.142, 1.155], [0.535, 9.519, 7.823], [7.077, 2.12, 4.266], [1.97, 10.147, 5.318], [7.519, 9.058, 5.156], [9.451, 10.388, 9.753], [10.18, 7.922, 10.323], [10.358, 8.334, 5.461], [3.395, 8.467, 2.101]], "Y": [[6.322, 2.518, 6.321], [3.967, 9.048, 9.075], [5.441, 9.361, 1.473], [10.203, 3.579, 7.719], [0.828, 6.155, 6.063], [9.232, 0.191, 1.039], [0.579, 0.579, 9.01], [4.902, 1.24, 3.639], [8.064, 0.273, 8.223], [4.632, 1.359, 9.407], [9.795, 5.785, 0.147], [7.443, 3.339, 2.463], [2.795, 6.634, 0.788], [2.319, 10.155, 1.078], [7.841, 6.106, 7.974], [6.448, 7.146, 4.335], [8.282, 0.176, 4.258]], "Zr": [[3.784, 7.303, 6.092], [0.85, 0.726, 3.936], [6.195, 6.247, 0.215], [0.551, 4.545, 3.107], [1.298, 2.605, 0.871], [7.422, 3.295, 10.057], [10.727, 7.844, 3.199], [8.787, 4.809, 4.934], [2.924, 3.48, 6.219]]}}, "structure_relaxed_by_dft": {"cubic_cell_side_angstrom": 10.837, "positions_angstrom": {"Al": [[0.447, 9.67, 6.089], [4.144, 3.619, 0.773], [8.679, 8.675, 9.767], [4.572, 4.637, 8.475], [2.904, 9.107, 3.825], [8.196, 8.206, 1.729], [1.795, 4.511, 9.269], [3.044, 0.18, 6.525], [8.726, 8.259, 6.174]], "Hf": [[4.048, 4.596, 3.416], [5.77, 9.739, 6.311], [0.747, 7.709, 8.891]], "O": [[6.813, 2.034, 8.552], [1.121, 5.938, 10.032], [2.252, 4.654, 4.567], [1.027, 9.565, 2.951], [1.566, 4.404, 7.528], [9.923, 0.968, 2.955], [6.998, 5.026, 3.844], [4.793, 7.587, 10.542], [6.452, 10.796, 2.732], [10.275, 6.484, 7.771], [6.129, 5.161, 9.118], [3.156, 2.132, 0.294], [2.097, 8.597, 10.258], [8.142, 2.024, 0.56], [4.506, 6.238, 4.365], [5.8, 10.252, 8.357], [0.623, 0.691, 0.471], [3.452, 4.672, 9.877], [10.341, 0.155, 5.405], [4.519, 3.271, 4.916], [10.398, 6.081, 4.229], [4.665, 8.926, 4.523], [4.061, 5.398, 6.98], [2.82, 0.426, 8.333], [4.982, 3.039, 2.348], [2.152, 7.636, 4.743], [7.731, 9.313, 0.42], [4.732, 5.399, 1.42], [9.104, 9.275, 2.767], [9.295, 6.899, 1.946], [9.404, 3.854, 3.244], [4.286, 10.426, 10.818], [8.915, 4.494, 9.251], [3.778, 9.298, 6.901], [4.362, 2.996, 7.755], [7.813, 7.059, 10.019], [8.198, 6.624, 5.794], [7.577, 4.771, 0.732], [2.621, 4.3, 1.77], [5.496, 3.063, 10.595], [6.605, 7.503, 2.031], [9.833, 1.537, 7.961], [2.229, 7.238, 7.559], [8.384, 8.668, 7.887], [3.105, 0.106, 3.069], [4.669, 0.666, 5.859], [10.579, 4.096, 5.644], [1.072, 6.524, 2.187], [5.756, 7.628, 6.667], [2.098, 1.71, 5.906], [7.968, 4.061, 6.691], [7.252, 0.444, 6.254], [0.909, 3.007, 9.629], [1.244, 2.49, 2.995], [0.026, 4.143, 1.158], [0.53, 9.509, 7.819], [7.073, 2.13, 4.272], [1.975, 10.135, 5.313], [7.504, 9.041, 5.157], [9.445, 10.377, 9.744], [10.178, 7.929, 10.32], [10.353, 8.32, 5.457], [3.385, 8.462, 2.097]], "Y": [[6.308, 2.516, 6.319], [3.987, 9.034, 9.069], [5.43, 9.344, 1.497], [10.191, 3.573, 7.692], [0.811, 6.162, 6.055], [9.222, 0.188, 1.044], [0.579, 0.58, 9.007], [4.902, 1.242, 3.645], [8.056, 0.276, 8.219], [4.63, 1.357, 9.401], [9.78, 5.772, 0.135], [7.428, 3.311, 2.443], [2.79, 6.638, 0.786], [2.33, 10.167, 1.065], [7.822, 6.108, 7.963], [6.434, 7.139, 4.323], [8.279, 0.179, 4.254]], "Zr": [[3.777, 7.29, 6.087], [0.853, 0.726, 3.943], [6.196, 6.232, 0.23], [0.53, 4.529, 3.125], [1.295, 2.617, 0.87], [7.421, 3.295, 10.031], [10.726, 7.833, 3.196], [8.752, 4.799, 4.916], [2.915, 3.483, 6.211]]}}, "run_times": ["melt and quench on the learned potential PET-MAD-S 1.6 (with VASP's single points, to correct its pressure), 6 runs (96 to 101 atoms): 5,768 to 7,948 s each on 4 vCPUs (AMD EPYC).", "r²SCAN+rVV10 relaxation in VASP, 6 runs (96 to 101 atoms): 329 to 530 s each on 16 vCPUs (AMD EPYC, Intel Xeon).", "r²SCAN response to a field in VASP, 4 runs (96 to 99 atoms): 1,444 to 2,175 s each on 16 vCPUs (AMD EPYC).", "r²SCAN+rVV10 force constants in VASP, 4 runs (96 to 99 atoms): 521 to 623 s each on 16 vCPUs (AMD EPYC).", "r²SCAN+rVV10 elastic constants in VASP, 6 runs (96 to 101 atoms): 805 to 1,355 s each on 16 vCPUs (AMD EPYC).", "HSE06 levels in VASP, 4 runs (96 to 99 atoms): 210 to 336 s each on 16 vCPUs (AMD EPYC).", "r²SCAN optical spectrum in VASP, 4 runs (96 to 99 atoms): 476 to 805 s each on 16 vCPUs (AMD EPYC, Intel Xeon)."]}